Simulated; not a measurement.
{"formula": "Mn4O7F", "space_group": "P2_1", "property": "orbital make-up of the electronic states", "method": {"name": "r²SCAN+U (U = 1.7 eV on Mn), with Löwdin's projections of the states", "program": "our DFT code", "known_error": "In our tests on eleven compounds of Cr to Ni, VASP's U, which acts on other orbitals than our DFT code's, gave the d states 1 to 9 points more of the valence edge, in one made the lowest empty state another band's, and moved the d states' centre up by up to 0.4 eV and the anion's p down by up to 0.6 in the five where those were compared, while another choice of orbitals often changes a share by 10 to 60% of itself."}, "notes": ["Our DFT code projects the states on free atoms' orbitals, made orthogonal by Löwdin's method, and our own script averages over energy, so counts and shares are approximate.", "A shell's centre is the mean energy of the middle 80% of its filled states, over all its element's atoms, and its marks are the means around their 10% and 90% points. Its count includes its share of the bonds, so a formally empty shell has one too.", "What a shell has below the lowest energy that is counted, as in the 2s bands of N, O and F, is left out, so its count can be short.", "Energies are from the Fermi level, and states are counted down to −12 eV. A shell may have gaps between its marks, so its centre is a mean and needn't be a level. Weight in a distant band can pull a mark far out, and the centre too.", "The U lowers the filled states of the shell that it acts on and raises the empty ones, so these figures depend on its size.", "Densities of states are of both spins, and are converged to about 5%, except beside narrow peaks and in dips. Those at the Fermi level are averaged over about 0.1 eV, so beside a steep edge they take in its tail.", "The rest of the states lies in shells that aren't named, such as most elements' outer s, or in no orbital, as between the atoms. Most metals' empty p shells aren't projected on, so their neighbours' counts and shares take in part of that weight.", "The remaining notes are on the crystal's structure and ground state.", "r²SCAN+U can choose the wrong magnetic order, or give one to a crystal that really has none."], "caution": "The crystal's structure or ground state is in some doubt; see the notes after the results.", "values": {"filled_shells": {"Mn 3d": {"electrons_per_atom": 4.8, "centre_eV": -4.67, "lower_mark_eV": -7.0, "upper_mark_eV": -1.8}, "O 2p": {"electrons_per_atom": 4.9, "centre_eV": -3.8, "lower_mark_eV": -6.5, "upper_mark_eV": -1.3}, "F 2p": {"electrons_per_atom": 5.6, "centre_eV": -5.87, "lower_mark_eV": -7.5, "upper_mark_eV": -3.5}}, "states_at_the_fermi_level_per_eV_per_atom": 0.048, "mean_states_per_eV_per_atom_in_ranges_from_the_fermi_level": {"−1.5 to 0 eV": 0.36, "−0.3 to 0 eV": 0.16, "0 to 0.3 eV": 0.039, "0 to 1.5 eV": 0.15}, "shares_at_the_fermi_level_percent": {"Mn 3d": 53, "O 2p": 37, "F 2p": 4, "the rest": 7}, "states_at_the_fermi_level_per_eV_per_atom_of_its_element": {"Mn 3d": 0.076, "O 2p": 0.03, "F 2p": 0.021}}, "structure": {"cell": {"a": 6.864, "b": 4.86, "c": 7.039, "beta": 101.6}, "sites": [["Mn", "2a", 0.173, 0, 0.0635], ["Mn", "2a", 0.1765, 0.0384, 0.5674], ["Mn", "2a", 0.3226, 0.5425, 0.4341], ["Mn", "2a", 0.3281, 0.5172, 0.9111], ["O", "2a", 0.0756, 0.6807, 0.941], ["O", "2a", 0.0767, 0.3685, 0.4401], ["O", "2a", 0.1907, 0.1835, 0.8265], ["O", "2a", 0.1901, 0.8614, 0.3246], ["O", "2a", 0.3093, 0.714, 0.6612], ["O", "2a", 0.4201, 0.8378, 0.0578], ["O", "2a", 0.4233, 0.2127, 0.5638], ["F", "2a", 0.3087, 0.3351, 0.185]], "relaxed_in": "r²SCAN+U (U = 1.7 eV on Mn)", "starting_structure": "a calculated one from the Materials Project"}, "ground_state": {"method": "r²SCAN+U", "program": "our DFT code", "energy_above_hull_meV_per_atom": 51, "magnetic_order": "ferromagnetic", "kind_of_order_is_decided_in_this_method": false}, "notes_on_the_results": {"notes": ["Within 1.5 eV of the Fermi level the density of states, per eV and atom and averaged over about 0.1 eV, is highest (0.76) at the lower end of that range. Within 1.5 eV of the Fermi level it is lowest (0.031) at +0.10 eV.", "The remaining notes are on the crystal's structure and ground state.", "The magnetic order is undecided, since the lowest states are too close to rank with confidence.", "The electrons with a U may settle in several states, and this is the lowest that a search found in this cell.", "The crystal comes out as a metal with its U, which suits insulators: a U favours moments, and an order of charges or orbitals that would open a gap can be missed."]}, "run_times": {"this_property": ["Our DFT code, r²SCAN+U single point with density of states (24 atoms, 210 k-points, 1,400-point k-mesh for the density of states, spin-polarised): 18 min on 16 vCPUs (Intel Xeon)."]}}